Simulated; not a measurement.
{"formula": "Nb3TeCl7", "space_group": "P-3m1", "property": "band gap", "method": {"name": "HSE06, without phonons or spin–orbit coupling, but for the values that name the coupling", "program": "dft", "known_error": "We have no test on such crystals, and in our tests on other compounds of early transition metals HSE06 was usually wider than the measured gap, mostly an edge of absorption, by 0.4 to 1.0 eV."}, "notes": ["The change that spin–orbit coupling makes to the gap is from HSE06 made self-consistent with it."], "values": {"band_gap_eV": 1.57, "gap_type": "direct", "valence_top_at": "M", "conduction_bottom_at": "M", "least_direct_gap_eV": 1.57, "band_gap_with_spin_orbit_eV": 1.57, "least_direct_gap_with_spin_orbit_eV": 1.57}, "structure": {"cell": {"a": 6.892, "c": 12.646}, "sites": [["Nb", "6i", 0.473, 0.527, 0.2399], ["Te", "2d", "1/3", "2/3", 0.4087], ["Cl", "2d", "1/3", "2/3", 0.8684], ["Cl", "6i", 0.1655, 0.8345, 0.6592], ["Cl", "6i", 0.1677, 0.8323, 0.1154]], "relaxed_in": "r²SCAN+rVV10", "starting_structure": "a calculated one from the Materials Project"}, "ground_state": {"method": "r²SCAN+rVV10", "program": "dft", "energy_above_hull_meV_per_atom": 0, "band_gap_eV": 0.88, "band_gap_with_spin_orbit_eV": 0.88, "magnetic_order": "none"}, "run_times": {"this_property": ["HSE06 single point with band energies, 2 runs (22 atoms): 41 s (9 k-points, bands at 1 k-point) and 61 s (36 k-points, bands at 3 k-points) on 16 vCPUs (AMD EPYC).", "HSE06+SOC single point with band energies (22 atoms, 9 k-points, bands at 1 k-point): 78 s on 32 vCPUs (AMD EPYC).", "Together these used 69 vCPU-minutes."]}}